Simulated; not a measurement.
{"formula": "Cs2CdGe3S8", "space_group": "P2_12_12_1", "property": "the band gap in LAK, TASK, mTASK or HLE17, semilocal stand-ins for a hybrid", "method": {"name": "a meta-GGA made for gaps, starting from the crystal as relaxed in r²SCAN+rVV10", "program": "VASP 6.6.1", "settings": {"functional": "mTASK"}, "run_in": "mTASK", "in_general": "Each meta-GGA is self-consistent on the ground state's structure and magnetic order, without spin–orbit coupling. Against measured gaps, our mean signed errors for s–p semiconductors and for insulators over 4.5 eV were: TASK +0.1 and −0.5 eV, mTASK +0.4 and +0.5, LAK −0.2 and −2.4, HLE17 −0.3 and −1.7, and r²SCAN −0.6 and −2.5. All were low for oxides with empty d shells, and TASK averaged −0.7 in oxides and fluorides. VASP gives the levels, and our own scripts find the band edges. Any check in GPAW calls Libxc through a wrapper of our own for LAK and HLE17, and makes some of its PAW files afresh."}, "structure": {"cell": {"a": 7.422, "b": 12.317, "c": 17.122}, "sites": [["Cs", "4a", 0.2314, 0.1901, 0.3485], ["Cs", "4a", 0.2466, 0.1273, 0.9469], ["Cd", "4a", 0.026, 1, 0.6527], ["Ge", "4a", 0.0258, 0.5291, 0.3455], ["Ge", "4a", 0.2339, 0.5503, 0.6762], ["Ge", "4a", 0.2398, 0.5582, 0.017], ["S", "4a", 0.0025, 0.1216, 0.7713], ["S", "4a", 0.0056, 0.4186, 0.2383], ["S", "4a", 0.0088, 0.1201, 0.5319], ["S", "4a", 0.0095, 0.4094, 0.4477], ["S", "4a", 0.2137, 0.1309, 0.1506], ["S", "4a", 0.2153, 0.3744, 0.6377], ["S", "4a", 0.2317, 0.382, 0.0539], ["S", "4a", 0.2369, 0.3696, 0.8428]], "relaxed_in": "r²SCAN+rVV10", "starting_structure": "a measured one from the Crystallography Open Database"}, "values": {"band_gap_in_mTASK_in_eV": 3.61, "excess_of_the_least_direct_gap_over_the_band_gap_in_mTASK_in_eV": 0.02}, "notes_on_the_results": {"notes": ["Band gap in mTASK, by VASP, on the structure that r²SCAN+rVV10 gave: 3.61 eV, indirect, from Γ to the zone-boundary point k = (0, 0.5, 0). At their nearest, the two edges' k-points lie 0.26 Å⁻¹ apart. The least direct gap is 3.63 eV, at a point near k = (0, 0.33, 0). Here k is in the reciprocal axes of the conventional cell.", "Band gap in r²SCAN+rVV10 itself, by our DFT code in the ground state: 2.69 eV, direct, at a point near k = (0, 0.22, 0)."]}, "run_times": {"this_calculation": ["VASP, mTASK ground state and band-edge search (56 atoms, 8 k-points): 4.2 h on 16 vCPUs (AMD EPYC)."]}}